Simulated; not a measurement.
{"formula": "NbO2", "space_group": "I4_1/a", "property": "thermal expansion", "method": {"name": "the quasi-harmonic approximation to first order (Grüneisen's relation), by finite displacements in r²SCAN", "program": "The DFT code for the forces and stresses, with our own scripts for the phonons and their sums", "known_error": "In our test of r²SCAN on 31 insulators without moments, mostly simple and all bonded in three dimensions, the mean coefficient near 300 K was typically 9% from the measured one, and nine in ten were within 20%, while the seven whose axes were compared, all uniaxial, were typically 1 × 10⁻⁶/K off along an axis and 4 at worst, which a crystal that expands more may exceed."}, "notes": ["The phonons are frozen waves at 2 special wavevectors, in supercells of up to 96 atoms, with the crystal pulled and pushed by up to 0.8%.", "The modes and the stiffness are kept as at 0 K, so above 300 K a real crystal's coefficient usually rises further than these do.", "The full quasi-harmonic approximation, which lets the crystal soften as it swells and here, as a simplification, takes each frequency as a straight line in the strain, tends to overshoot in insulators.", "In our test, a finer set of wavevectors typically moved the Grüneisen parameter of a group of modes by under 0.1, but by up to 0.4, and its mean frequency by up to 6%.", "The listed modes are at the volume of 0 K, and their Grüneisen parameters are for pressure from all sides. A single mode's is less sure than a group's, above all at a low frequency.", "Left out are defects, melting and other changes of phase, and any anharmonicity beyond the modes' shift with strain.", "A mean coefficient is over the directions, and at one temperature unless a range is named. The bulk moduli are Reuss's bound. Those at 0 and 300 K are the static lattice's at those temperatures' volumes, so they have only the softening that comes from swelling. The modes are grouped by frequency, and their Grüneisen parameters are weighted by heat capacity. Those, the thermal pressures and any compliances are at the volume of 0 K with zero-point motion, and the mean coefficient is the thermal pressure over three times the modulus there.", "Wavevectors q are in the reciprocal axes of the conventional cell. After ≡ comes the shortest equivalent one."], "caution": "Some of these results are doubtful; see the notes after them.", "structure": {"origin_choice": 2, "cell": {"a": 13.728, "c": 5.99}, "sites": [["Nb", "16f", 0.114, 0.1245, 0.4736], ["Nb", "16f", 0.1251, 0.3845, 0.2205], ["O", "16f", 0.0127, 0.3743, 0.9899], ["O", "16f", 0.0258, 0.3757, 0.5031], ["O", "16f", 0.125, 0.0129, 0.2573], ["O", "16f", 0.125, 0.0239, 0.7486]], "relaxed_in": "r²SCAN", "starting_structure": "a measured one from the Crystallography Open Database"}, "values": {"mean_linear_expansion_at_300_K_1e-6_per_K": 2.1, "expansion_by_axis_at_300_K_1e-6_per_K": {"a": 1.4, "b": 1.4, "c": 3.5}, "thermal_pressure_by_axis_at_300_K_MPa_per_K": {"a": 1.3, "b": 1.3, "c": 1.9}, "compliances_at_0_K_per_TPa": {"S11 + S12": 2.79, "S13": -1.24, "S33": 3.7}, "mean_linear_expansion_by_temperature_1e-6_per_K": {"100 K": null, "200 K": 1.1, "300 K": 2.1, "400 K": 2.7, "500 K": 3.0, "700 K": 3.3, "1000 K": 3.5, "1300 K": 3.6}, "mean_linear_expansion_from_300_to_1000_K_1e-6_per_K": 3.2, "fully_quasi_harmonic_expansion_at_300_K_1e-6_per_K": 2.2, "mean_gruneisen_parameter_at_300_K": 0.55, "mean_frequency_by_third_of_the_modes_cm-1": {"lowest": 169, "middle": 330, "highest": 578}, "gruneisen_parameter_by_third_of_the_modes": {"lowest": -0.5, "middle": 1.0, "highest": 1.7}, "part_of_mean_expansion_by_third_of_the_modes_1e-6_per_K": {"lowest": -0.7, "middle": 1.3, "highest": 1.5}, "thermal_pressure_at_300_K_MPa_per_K": 1.5, "zero_point_swelling_percent_of_volume": 0.46, "volume_at_300_K_Å3_per_atom": 11.82, "density_at_300_K_g_per_cm3": 5.85, "static_bulk_modulus_GPa": 237, "bulk_modulus_at_0_K_GPa": 232, "bulk_modulus_at_300_K_GPa": 232, "heat_capacity_at_constant_pressure_at_300_K_J_per_K_mol_atoms": 19.2, "specific_heat_at_300_K_J_per_g_K": 0.461, "calculated_wavevectors": [{"at": "q = (0, 0, 1) ≡ (1, 0, 0)", "percent_of_zone": 50.0, "modes_as_cm-1_and_gruneisen_parameter": [[59, -2.4], [59, -2.4], [60, -2.4], [60, -2.4], [75, -0.9], [75, -0.9], [77, -0.6], [77, -0.6], [112, -0.8], [112, -0.8], [113, -1.0], [113, -1.0], [132, -3.4], [132, -3.4], [140, -1.0], [140, -1.0], [142, -0.8], [142, -0.8], [158, -1.6], [158, -1.6], [165, 0.5], [165, 0.5], [167, -1.5], [167, -1.5], [174, -0.9], [174, -0.9], [178, -2.38], [178, -2.38], [191, 1.15], [191, 1.15], [192, 0.88], [192, 0.88], [204, -0.43], [204, -0.43], [211, -1.62], [211, -1.62], [216, 0.98], [216, 0.98], [221, 1.7], [221, 1.7], [224, 1.89], [224, 1.89], [225, 1.36], [225, 1.36], [243, -0.43], [243, -0.43], [245, -0.61], [245, -0.61], [260, -0.33], [260, -0.33], [262, -0.27], [262, -0.27], [273, -0.39], [273, -0.39], [274, -0.79], [274, -0.79], [281, 0.17], [281, 0.17], [292, -0.12], [292, -0.12], [292, 0.58], [292, 0.58], [297, 0.51], [297, 0.51], [300, 1.15], [300, 1.15], [304, 1.49], [304, 1.49], [322, 0.99], [322, 0.99], [330, 0.97], [330, 0.97], [335, 2.35], [335, 2.35], [340, 2.05], [340, 2.05], [350, 1.97], [350, 1.97], [350, 1.77], [350, 1.77], [369, 0.97], [369, 0.97], [376, 0.8], [376, 0.8], [378, 2.25], [378, 2.25], [386, 1.5], [386, 1.5], [394, 1.85], [394, 1.85], [395, 1.62], [395, 1.62], [408, 1.71], [408, 1.71], [411, 1.8], [411, 1.8], [419, 1.75], [419, 1.75], [433, 1.66], [433, 1.66], [444, 1.35], [444, 1.35], [446, 1.29], [446, 1.29], [451, 1.2], [451, 1.2], [452, 1.22], [452, 1.22], [458, 1.41], [458, 1.41], [458, 1.38], [458, 1.38], [555, 2.11], [555, 2.11], [556, 2.11], [556, 2.11], [561, 1.93], [561, 1.93], [562, 1.98], [562, 1.98], [570, 2.09], [570, 2.09], [571, 2.12], [571, 2.12], [605, 1.83], [605, 1.83], [617, 1.77], [617, 1.77], [685, 1.75], [685, 1.75], [688, 1.72], [688, 1.72], [697, 1.64], [697, 1.64], [697, 1.65], [697, 1.65], [740, 1.23], [740, 1.23], [752, 1.28], [752, 1.28], [765, 1.27], [765, 1.27], [765, 1.27], [765, 1.27]]}, {"at": "q = (1/2, 0, 1/2)", "percent_of_zone": 50.0, "modes_as_cm-1_and_gruneisen_parameter": [[97, -3.2], [100, -2.2], [101, -1.6], [108, -1.1], [109, -0.5], [113, -0.8], [114, -1.4], [118, -0.8], [120, 0.6], [121, 0.0], [124, -0.5], [127, -0.1], [129, -0.7], [133, 0.0], [134, 0.1], [135, 0.7], [148, 1.1], [151, 1.5], [157, 0.9], [157, 1.0], [172, -1.99], [174, 0.51], [175, -0.59], [181, 0.06], [182, -0.16], [187, -0.91], [190, -1.44], [192, -1.37], [194, -0.88], [198, -1.12], [202, -0.72], [205, -0.3], [210, -0.66], [212, 0.57], [213, 0.03], [220, -0.3], [220, -0.17], [222, 0.13], [223, 0.39], [228, 0.43], [229, 0.25], [234, 0.57], [235, 0.3], [236, 0.4], [236, -0.1], [241, -0.31], [248, -0.08], [249, 0.52], [255, -0.36], [259, -0.36], [262, 0.55], [263, -0.05], [267, 0.39], [270, 0.65], [271, 1.3], [271, 1.17], [275, 0.51], [276, 0.13], [281, -0.18], [282, 0.06], [283, 0.22], [286, 0.24], [289, 0.78], [291, 0.5], [293, 0.58], [293, 0.88], [294, 0.77], [298, 0.97], [301, 1.01], [302, 0.37], [310, 1.0], [311, 0.95], [327, 0.25], [330, 0.55], [337, 0.5], [337, 0.36], [342, 0.43], [346, 0.89], [354, 1.95], [363, 1.53], [364, 1.83], [369, 2.1], [370, 2.11], [372, 1.96], [372, 0.46], [375, 0.62], [381, 2.31], [382, 2.12], [386, 2.41], [388, 2.23], [396, 1.91], [400, 1.99], [412, 1.52], [416, 1.76], [418, 1.72], [421, 1.52], [423, 1.57], [424, 1.74], [427, 1.64], [427, 1.65], [428, 2.03], [433, 1.56], [433, 1.51], [439, 1.55], [446, 1.38], [447, 1.32], [454, 1.52], [454, 1.5], [456, 1.39], [460, 1.5], [467, 1.42], [468, 1.46], [542, 2.01], [545, 1.99], [551, 2.05], [552, 2.03], [555, 2.03], [560, 2.0], [560, 2.06], [568, 1.86], [572, 2.04], [576, 1.99], [579, 1.97], [580, 1.95], [582, 1.96], [597, 1.9], [606, 1.9], [611, 1.85], [652, 1.79], [663, 1.8], [688, 1.66], [690, 1.68], [693, 1.66], [696, 1.64], [705, 1.57], [705, 1.59], [719, 1.47], [723, 1.47], [724, 1.47], [728, 1.55], [733, 1.56], [734, 1.55], [748, 1.54], [753, 1.58]]}]}, "measured": ["The measured heat capacity is 19.17 J/(K·mol of atoms), at 298 K (quoted by the CRC Handbook of Chemistry and Physics, 2000).", "Measured: Grüneisen parameter 1.239 (tetragonal, 298 K, Hill average from single-crystal constants, ultrasonic pulse).", "Measured: bulk modulus 230 GPa (distorted rutile (alpha), powder, equation of state from x-ray diffraction).", "Measured: bulk modulus 235.8 GPa (tetragonal, 298 K, adiabatic, Hill average from single-crystal constants, ultrasonic pulse).", "Measured: bulk modulus 236 GPa (distorted rutile (alpha), single crystal, ultrasonic measurements).", "Measured: density 5.9 g/cm³ (single crystal, 293 K).", "Measured: density 5.9 g/cm³ (tetragonal, theoretical density).", "Measured: density 5.9 g/cm³ (X-ray).", "Measured: heat capacity 57.48 J/(mol K), or 19.16 J/(K·mol of atoms) (α, 298.15 K).", "Measured: heat capacity 57.48 J/(mol K) (α, 298.15 K).", "Measured: heat capacity 13.74 cal/(mol K) (298 K).", "Measured: volume 11.72 Å³/atom (diffraction).", "Measured: volume 11.69 Å³/atom (diffraction).", "Measured: volume 11.71 Å³/atom (diffraction)."], "ground_state": {"method": "r²SCAN", "program": "dft", "energy_above_hull_meV_per_atom": 0, "magnetic_order": "none"}, "notes_on_the_results": {"notes": ["The wavevectors were chosen by the learned potentials PET-OMAD and PET-MAD, which give 7.0 and 4.6 × 10⁻⁶/K for the mean coefficient, on structures that the potentials relaxed and DFT didn't. To judge by them, this set may miss the mean coefficient by 0.3 × 10⁻⁶/K, and an axis by 0.6.", "At 100 K these wavevectors give a mean coefficient of −0.3 × 10⁻⁶/K, which may be far off and isn't counted as a result, since they stand poorly for the lowest modes.", "Modes with a negative Grüneisen parameter, which stiffen as the crystal swells, take 1.2 × 10⁻⁶/K from the mean coefficient, which is 37% of what the rest adds. They lie at 145 cm⁻¹ on average, with 54% of their kinetic energy on Nb.", "In DFT the crystal has no imaginary mode at the wavevectors that were calculated for these numbers, near the volume that zero-point motion gives it. It is stable throughout the zone in the learned potentials PET-OMAD, PET-MAD and PET-OMat, on structures that the potentials relaxed and DFT didn't.", "A separate calculation of its harmonic spectrum, by frozen waves, found no imaginary mode at its own wavevectors.", "The remaining notes are on the crystal's structure and ground state.", "At its size, the gap in r²SCAN is typically 20 to 40% too narrow, by our tests, and can be under half the real one."]}, "run_times": {"this_property": ["The learned potential PET-OMAD, relaxation, and quasi-harmonic phonons in supercells (48-atom unit cell): 8.5 min on 16 vCPUs (AMD EPYC).", "The learned potential PET-MAD, relaxation, and quasi-harmonic phonons in supercells (48-atom unit cell): 11 min on 16 vCPUs (AMD EPYC).", "The learned potential PET-OMat, relaxation, and quasi-harmonic phonons in supercells (48-atom unit cell): 6.2 min on 16 vCPUs (AMD EPYC).", "r²SCAN single point, 410 runs: from 16 s (48 atoms, 160 k-points) to 4.7 min (96 atoms, 48 k-points) on 16 vCPUs, summing to 15 h.", "Together these used 253 vCPU-hours."]}}